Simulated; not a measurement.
{"formula": "Ba3WO6", "space_group": "C2/m", "property": "Seebeck coefficient against doping and temperature", "of": {"carriers": "electrons"}, "method": {"name": "Boltzmann equation at a constant relaxation time, on r²SCAN's bands with spin–orbit coupling", "program": "The DFT code and BoltzTraP2 26.3.1", "known_error": "In our only tests with gaps over 1 eV in r²SCAN, on three oxides and TiCoSb, whose gaps reach 2.2 eV, it fell short of all 14 measured coefficients, typically by a third."}, "notes": ["BoltzTraP2 interpolated the bands from 190 k-points that symmetry leaves distinct, and misses further points near the edges by about 1 meV.", "Each mass is that of one parabolic band with as many electrons and the same conductivity or Seebeck coefficient.", "The values without an axis are for grains of all orientations side by side. In so low a symmetry the axes are the conductivity's principal ones, which are found anew at each doping and temperature.", "While one sign of carrier conducts, the coefficient depends on how the relaxation time changes with energy, and not on its length. The second set of values has scattering in proportion to the density of states, which in doped crystals missed measurements by more, nearly always falling short, and sometimes had the wrong sign.", "Doping only moves the Fermi level in the static crystal's bands, which is crude at 10²¹ per cm³. Phonon drag and polarons are left out, and whether the crystal can be so doped or so heated isn't calculated.", "The remaining notes are on the crystal's structure and ground state.", "In a wide-gap oxide of Ti, V, Nb, Ta, Mo or W, the gap in r²SCAN is typically 0 to 15% below the measured edge of absorption, by our tests."], "structure": {"cell": {"a": 10.536, "b": 6.11, "c": 6.317, "beta": 123.55}, "sites": [["Ba", "2a", 0, 0, 0], ["Ba", "4i", 0.2435, 0, 0.7283], ["W", "2d", 0, 0.5, 0.5], ["O", "4i", 0.2951, 0, 0.1988], ["O", "8j", 0.0583, 0.2774, 0.3519]], "relaxed_in": "r²SCAN", "starting_structure": "a calculated one from the Alexandria database"}, "values": {"net_doping_per_cm3": [1e+18, 1e+19, 1e+20, 1e+21], "seebeck_coefficient_microvolt_per_K": {"300 K": [-480, -286, -123, -60], "600 K": [-605, -409, -229, -105], "900 K": [-684, -487, -296, -135]}, "seebeck_coefficient_with_scattering_by_density_of_states_microvolt_per_K": {"300 K": [-422, -230, -68, -13], "600 K": [-514, -317, -132, -22], "900 K": [-578, -381, -190, -43]}, "seebeck_coefficient_by_axis_microvolt_per_K": {"best conducting": {"300 K": [-480, -286, -121, -57], "600 K": [-599, -403, -222, -99], "900 K": [-676, -479, -288, -129]}, "second": {"300 K": [-480, -285, -121, -57], "600 K": [-600, -404, -224, -102], "900 K": [-679, -481, -291, -131]}, "third": {"300 K": [-482, -288, -132, -69], "600 K": [-630, -434, -257, -118], "900 K": [-712, -514, -323, -149]}}, "conductivity_over_relaxation_time_1e18_per_ohm_m_s": {"300 K": [0.034, 0.34, 3.2, 27], "600 K": [0.031, 0.31, 3.0, 24], "900 K": [0.026, 0.26, 2.5, 21]}, "conductivity_over_relaxation_time_by_axis_1e18_per_ohm_m_s": {"best conducting": {"300 K": [0.049, 0.48, 4.6, 35], "600 K": [0.043, 0.43, 4.1, 32], "900 K": [0.036, 0.36, 3.5, 27]}, "second": {"300 K": [0.036, 0.36, 3.4, 27], "600 K": [0.032, 0.32, 3.1, 24], "900 K": [0.027, 0.27, 2.6, 21]}, "third": {"300 K": [0.016, 0.16, 1.5, 19], "600 K": [0.016, 0.16, 1.6, 17], "900 K": [0.016, 0.16, 1.6, 15]}}, "fermi_level_above_the_conduction_band_bottom_eV": {"300 K": [-0.08, -0.02, 0.08, 0.26], "600 K": [-0.22, -0.1, 0.04, 0.24], "900 K": [-0.4, -0.22, -0.03, 0.2]}, "conductivity_mass_in_electron_masses": {"300 K": [0.84, 0.84, 0.88, 1.0], "600 K": [0.92, 0.92, 0.96, 1.2], "900 K": [1.1, 1.1, 1.1, 1.3]}, "seebeck_mass_in_electron_masses": {"300 K": [0.9, 0.91, 1.0, 2.0], "600 K": [1.2, 1.2, 1.3, 1.9], "900 K": [1.5, 1.5, 1.5, 1.7]}, "highest_power_factor_over_relaxation_time_1e10_W_per_m_K2_s": {"300 K": 9.7, "600 K": 27, "900 K": 39}, "doping_at_that_power_factor_per_cm3": {"300 K": 8e+20, "600 K": 8e+20, "900 K": 8e+20}, "seebeck_coefficient_at_that_power_factor_microvolt_per_K": {"300 K": -65, "600 K": -114, "900 K": -152}, "with_a_coefficient_of_at_least_100_microvolt_per_K": {"highest_power_factor_over_relaxation_time_1e10_W_per_m_K2_s": {"300 K": 5.5}, "doping_at_that_power_factor_per_cm3": {"300 K": 2e+20}, "seebeck_coefficient_at_that_power_factor_microvolt_per_K": {"300 K": -100}}, "gap_of_these_bands_eV": 3.03}, "ground_state": {"method": "r²SCAN", "program": "dft", "energy_above_hull_meV_per_atom": 30, "magnetic_order": "none"}, "notes_on_the_results": {"notes": ["The bands have a gap of 3.03 eV, against a gap of 3.05 eV without spin–orbit coupling.", "Within 0.3 eV of their bottom, the conduction bands have minima at the zone-boundary point k = (1, 0, 0) (one valley) and at the zone-boundary point k = (0.5, 0.5, −0.5) (2 valleys, 0.16 eV higher). Here k is in the reciprocal axes of the conventional cell. Valleys with a barrier of under 15 meV between them count as one.", "The highest power factor is sought among the dopings of 10¹⁷ to 10²¹ per cm³ that give the coefficient the carriers' own sign, and leave the Fermi level within 0.5 eV of the gap. At 300 K its coefficient is under 100 μV/K in size, so the carriers' own conduction of heat would leave a poor thermoelectric.", "The remaining notes are on the crystal's structure and ground state.", "The crystal lies 30 meV per atom above another structure of this formula, one built by analogy with a form of Sr₃WO₆, in space group P1."]}, "run_times": {"this_property": ["r²SCAN+SOC single point with band energies, 3 runs (10 atoms, 48 k-points): from 7 s (bands at 22 k-points) to 19 s (bands at 140 k-points) on 16 vCPUs (AMD EPYC), summing to 37 s.", "BoltzTraP2, band interpolation and Boltzmann transport (10 atoms, 12 bands, 190 irreducible k-points): 7 s on 4 vCPUs (Intel Xeon).", "BoltzTraP2, band interpolation and search for valleys (10 atoms, 12 bands, 190 irreducible k-points): 3 s on 4 vCPUs (Intel Xeon).", "Together these used 11 vCPU-minutes."]}}